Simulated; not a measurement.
{"material": "amorphous Hf₅₈La₂₈Si₈Ba₆ oxide", "nominal_atomic_percent": {"Ba": 2.14, "Hf": 20.71, "La": 10.0, "O": 64.29, "Si": 2.86}, "how_its_cells_were_made": "The learned potential PET-MAD-S 1.6 cooled 6 melts of about 100 atoms (starting temperature 4200 to 4400 K) at 92 to 97 K/ps, with its pressure corrected to DFT's, to 45% of their starting temperature, and then to 300 K in a few ps. VASP, in r²SCAN+rVV10 without spin, then relaxed each glass's atoms and volume at 0 K. Springs kept the hot anions from pairing. So fast a quench leaves more disorder than a real glass has, and the composition may really crystallise or unmix.", "cell": "Number 5 of 6. One cell's values scatter about the glass's.", "atoms_in_the_cell": {"Ba": 3, "Hf": 21, "La": 10, "O": 64, "Si": 2}, "structure": {"method": "A learned potential's quench, last relaxed in r²SCAN+rVV10 by our DFT code.", "cubic_cell_side_angstrom": 11.242, "positions_angstrom": {"Ba": [[0.36, 7.04, 3.95], [4.13, 7.52, 10.95], [5.79, 6.16, 8.0]], "Hf": [[11.19, 7.82, 10.6], [3.9, 3.15, 9.61], [9.58, 10.33, 4.04], [10.76, 3.0, 4.43], [3.53, 8.54, 6.48], [7.76, 1.95, 5.0], [4.47, 3.65, 1.38], [1.95, 6.13, 8.28], [5.72, 10.8, 3.85], [8.35, 8.26, 9.24], [4.37, 0.53, 6.82], [7.39, 10.38, 6.83], [6.19, 10.64, 9.84], [6.92, 2.56, 8.39], [7.13, 4.82, 2.03], [1.21, 1.47, 1.8], [4.15, 0.07, 0.86], [9.87, 0.33, 8.19], [6.11, 4.54, 4.97], [10.93, 8.7, 6.86], [1.51, 2.98, 7.42]], "La": [[7.68, 7.6, 5.02], [10.51, 3.11, 9.99], [9.52, 5.13, 7.13], [7.93, 1.42, 1.05], [7.84, 8.89, 1.49], [2.84, 3.73, 4.34], [1.96, 11.11, 9.37], [1.23, 4.94, 1.18], [4.35, 7.14, 3.52], [2.09, 10.75, 4.44]], "O": [[0.1, 10.18, 8.28], [0.91, 10.5, 2.28], [0.78, 7.85, 1.43], [3.61, 7.37, 8.25], [4.25, 10.33, 5.24], [9.99, 0.97, 10.04], [2.86, 1.85, 6.24], [6.62, 8.65, 10.3], [8.18, 10.31, 8.88], [9.26, 8.44, 3.41], [4.92, 3.67, 3.39], [8.19, 6.23, 9.75], [2.66, 8.31, 4.68], [9.41, 8.63, 10.97], [6.12, 0.6, 5.71], [4.76, 1.62, 8.43], [6.46, 3.05, 6.33], [7.05, 1.24, 9.91], [2.9, 10.37, 7.29], [3.13, 9.26, 1.44], [5.72, 3.93, 9.23], [4.32, 5.27, 5.4], [8.61, 4.13, 0.36], [6.4, 3.12, 1.25], [0.81, 3.88, 5.71], [9.57, 1.19, 4.35], [6.24, 10.93, 0.72], [9.92, 7.18, 5.98], [4.06, 0.31, 2.86], [11.08, 4.42, 3.15], [10.46, 5.91, 11.12], [1.1, 9.5, 10.91], [10.35, 7.71, 8.68], [9.03, 10.8, 2.15], [0.43, 4.64, 8.31], [11.23, 2.66, 0.93], [3.32, 4.49, 11.06], [6.58, 6.06, 3.62], [4.38, 1.99, 0.07], [1.42, 7.54, 6.9], [7.62, 3.62, 3.71], [2.56, 2.96, 2.02], [3.05, 4.41, 8.05], [5.35, 5.54, 1.34], [9.27, 3.38, 5.68], [7.64, 10.09, 4.8], [7.56, 8.3, 7.37], [7.38, 5.6, 6.18], [6.94, 1.07, 3.32], [2.03, 2.26, 9.28], [1.02, 1.66, 3.83], [1.63, 6.69, 10.12], [5.63, 10.38, 7.87], [2.24, 0.54, 0.41], [11.16, 1.8, 7.65], [8.15, 1.08, 7.15], [8.61, 3.53, 8.64], [8.15, 6.45, 1.2], [0.12, 9.62, 4.98], [9.46, 10.15, 6.53], [4.2, 10.36, 10.28], [5.92, 8.99, 2.99], [5.22, 7.85, 5.78], [2.58, 5.66, 2.85]], "Si": [[8.83, 5.69, 11.16], [1.51, 9.34, 1.27]]}}, "density": {"method": "The volume that VASP's r²SCAN+rVV10 gave after the learned potential's quench.", "known_error": "It was 4% from the measured density (root mean square) in 45 oxide glasses and dense films.", "g_per_cm3": 7.75}, "thermal_conductivity": {"method": "Calculated by the harmonic theory of Allen and Feldman, in r²SCAN+rVV10 without spin, by our plane-wave PAW DFT code. That relaxed the cell's atoms again at its volume, to 0.003 eV/Å, and found its force constants by perturbation theory, at 500 eV and Γ. They were interpolated to 4×4×4 wavevectors, with the long-ranged forces of the Born charges. A mode's diffusivity sums its couplings to the others by the heat flux, and we gave that sum's delta function a Gaussian's standard deviation of 1 meV, which is four spacings of the lower half of the modes. The modes have Bose–Einstein statistics, and the structure is frozen at every temperature. Anharmonicity, the long free paths of sound waves, any electrons' heat and a film's interfaces are left out.", "known_error": "It usually reads low, and it failed its check on films. For about 55 bulk oxide glasses at room temperature, it gave a median 0.8 of the measured value, and 0.65 to 1.1 for eight in ten. About a quarter of those were measured as diffusivities, which we multiplied by our own heat capacities. For 19 oxide and nitride films the median was 0.8 too, but that range was 0.5 to 1.6, and it predicted the changes between one laboratory's films no better than assuming none. In–Zn and In–Ga–Zn oxides read 0.45 to 0.75, and no oxide of Hf or Zr could be checked. Other temperatures are nearly unchecked, and the cold values can be much lower still, as Si₃N₄'s was at 100 K.", "at_300_k_w_per_m_k": 0.701, "along_x_y_and_z_at_300_k_w_per_m_k": [0.728, 0.681, 0.692], "by_temperature_w_per_m_k": {"100 K": 0.374, "150 K": 0.5, "200 K": 0.592, "250 K": 0.656, "300 K": 0.701, "400 K": 0.755, "500 K": 0.784, "600 K": 0.801}}, "dielectric_response": {"method": "Perturbation theory in r²SCAN+rVV10 by our DFT code, on a shifted 2×2×2 mesh, with the ions' part from the harmonic modes at Γ. One soft mode can dominate that part in a cell.", "known_error": "These weren't themselves checked against measurements. In 356 oxide cells both constants were a median 2% above those of a method in VASP, whose static constant erred by about 25% against measured oxides. That one was 1.6 to 1.8 times too high for five of nine films with much La or Zr, and only 0.4 to 0.6 of the four highest measured constants, those of Nb₂O₅, SrTa₂O₆, LaLuO₃ and a bismuth borate.", "electronic_dielectric_constant": 4.08, "static_dielectric_constant": 20.2, "mean_born_charges_e": {"Ba": 2.84, "Hf": 4.78, "La": 4.21, "O": -2.46, "Si": 3.31}}, "run_times": ["r²SCAN+rVV10 relaxation, perturbation theory with a field and Allen–Feldman sums in our DFT code (100 atoms): 884 s on 16 vCPUs (AMD EPYC)."]}